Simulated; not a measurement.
{"material": "amorphous Hf₀.₈Sr₀.₂O₁.₁N₀.₄₇ on GaN", "family": "amorphous insulators on GaN and silicon carbide", "design": {"channel": "GaN", "host": "Hf", "guest": "Sr", "share": 0.2, "nitrogen": 0.3}, "what": "one periodic stack of amorphous Hf₀.₈Sr₀.₂O₁.₁N₀.₄₇ and GaN(0001), with two interfaces", "formula": "Ga120Hf34Sr8H18N142O52", "method": "Quenched from the melt with the learned potential PET-MAD, and partly relaxed in r²SCAN with the channel's inner planes held. The barriers use this stack's line-up, HSE06 edges for the channel, and dielectric-dependent PBE0 edges for the vibrating glass. The channel is two mirrored halves, whose backs are capped with hydrogen and face each other across a gap.", "check_against_measurements": {"summary": "Barriers for holes were compared with 18 photoemission values from three groups, mostly of simple oxides on GaN. A change of insulator within one group's values was 0.63 eV off, against 1.03 eV for predicting no change, but among the metal oxides alone it was hardly better than predicting no change. Barriers for electrons failed the same check (1.6 eV off, no better than no change), and oxynitrides, the interface's own dipole and the other properties are unchecked.", "properties": {"barrier for holes": {"bar": "missed, with an error in a change of 0.63 eV, where 0.5 was allowed and predicting no change gives 1.03", "least_change_taken_as_resolved": "0.65 eV"}}, "failed": {"barrier for electrons": "an error in a change of 1.63 eV, against a bar of 0.50 and 1.60 for predicting no change"}}, "known_limit": "Against 12 measured cases on GaN and SiC, ten of this method's conduction edges were within about 0.8 eV, as often high as low. MgO's was about 3 eV too low, and that of an oxide of Al and Ti 1.5 eV too high. So a change in the barrier for electrons between insulators was no better than predicting none.", "caveats": ["By our own rule, a cell is partly crystallised if its cations' strongest Bragg peak is over half a perfect crystal's. Glassy ones have 0.15 to 0.4 of it, and some lie between.", "The hybrid's gaps of these glasses can miss those of real films by about 2 eV either way. Silica's is 9.9 eV against a measured 8.9 (Afanas'ev and Stesmans, 2000), and MgO's barriers on GaN are 2.3 eV for holes and 0.1 for electrons, against a measured 1.2 and 2.8 (Supardan and colleagues, 2019)."], "against_photoemission": "This very pair wasn't compared. In the check's HfO₂ on GaN, the barrier for holes is 0.31 eV above the median of 2 series of measurements (whose values span 1.3 eV). Nitrogen moves the valence edge, and this design may miss by another amount.", "quench_ps": 13.8, "partly_crystallised": false, "strongest_bragg_peak_of_the_cations": 0.195, "barriers_ev": {"electrons": 1.642, "holes": -0.391}, "r2scan_gap_at_one_k_point_ev": 1.109, "largest_force_left_ev_angstrom": 0.234, "structure_from_learned_potential": {"lattice_angstrom": [[9.567, 5.524, 0.0], [-9.567, 5.524, 0.0], [0.0, 0.0, 47.168]], "sites_fractional": [["Ga", 0.0001, 0.502, 0.5942], ["Ga", 0.1633, 0.8376, 0.5942], ["Ga", 0.9968, 0.005, 0.5956], ["Ga", 0.1697, 0.3368, 0.5934], ["Ga", 0.3301, 0.6694, 0.5933], ["Ga", 0.3284, 0.1653, 0.5936], ["Ga", 0.5008, 0.5078, 0.5959], ["Ga", 0.6657, 0.8386, 0.5941], ["Ga", 0.4957, 0.0037, 0.5949], ["Ga", 0.6646, 0.3357, 0.5867], ["Ga", 0.8311, 0.6739, 0.5984], ["Ga", 0.8372, 0.1734, 0.5952], ["N", 0.1629, 0.67, 0.5808], ["N", 0.3297, 0.0016, 0.5802], ["N", 0.1637, 0.1668, 0.5805], ["N", 0.3364, 0.5058, 0.5807], ["N", 0.4987, 0.8371, 0.5809], ["N", 0.4971, 0.3374, 0.5816], ["N", 0.6659, 0.6708, 0.5819], ["N", 0.8309, 0.0048, 0.5813], ["N", 0.6677, 0.1695, 0.5813], ["N", 0.8325, 0.5054, 0.5823], ["N", 0.9956, 0.8363, 0.5817], ["N", 0.0015, 0.3375, 0.5806], ["Ga", 0.1665, 0.6675, 0.5395], ["Ga", 0.3325, 0.9996, 0.5393], ["Ga", 0.1654, 0.1658, 0.5394], ["Ga", 0.334, 0.501, 0.5395], ["Ga", 0.5001, 0.8336, 0.5397], ["Ga", 0.4974, 0.334, 0.5389], ["Ga", 0.6669, 0.6671, 0.5403], ["Ga", 0.8335, 0.0004, 0.5398], ["Ga", 0.667, 0.1647, 0.539], ["Ga", 0.8358, 0.5035, 0.5394], ["Ga", 0.9992, 0.8338, 0.5403], ["Ga", 0.0002, 0.3335, 0.5395], ["N", 0.0, 0.5, 0.5262], ["N", 0.1667, 0.8333, 0.5262], ["N", 0.0, 0.0, 0.5262], ["N", 0.1667, 0.3333, 0.5262], ["N", 0.3333, 0.6667, 0.5262], ["N", 0.3333, 0.1667, 0.5262], ["N", 0.5, 0.5, 0.5262], ["N", 0.6667, 0.8333, 0.5262], ["N", 0.5, 0.0, 0.5262], ["N", 0.6667, 0.3333, 0.5262], ["N", 0.8333, 0.6667, 0.5262], ["N", 0.8333, 0.1667, 0.5262], ["Ga", 0.0, 0.5, 0.4847], ["Ga", 0.1667, 0.8333, 0.4847], ["Ga", 0.0, 0.0, 0.4847], ["Ga", 0.1667, 0.3333, 0.4847], ["Ga", 0.3333, 0.6667, 0.4847], ["Ga", 0.3333, 0.1667, 0.4847], ["Ga", 0.5, 0.5, 0.4847], ["Ga", 0.6667, 0.8333, 0.4847], ["Ga", 0.5, 0.0, 0.4847], ["Ga", 0.6667, 0.3333, 0.4847], ["Ga", 0.8333, 0.6667, 0.4847], ["Ga", 0.8333, 0.1667, 0.4847], ["N", 0.1667, 0.6667, 0.4711], ["N", 0.3333, 1.0, 0.4711], ["N", 0.1667, 0.1667, 0.4711], ["N", 0.3333, 0.5, 0.4711], ["N", 0.5, 0.8333, 0.4711], ["N", 0.5, 0.3333, 0.4711], ["N", 0.6667, 0.6667, 0.4711], ["N", 0.8333, 1.0, 0.4711], ["N", 0.6667, 0.1667, 0.4711], ["N", 0.8333, 0.5, 0.4711], ["N", 0.0, 0.8333, 0.4711], ["N", 1.0, 0.3333, 0.4711], ["Ga", 0.1667, 0.6667, 0.4297], ["Ga", 0.3333, 1.0, 0.4297], ["Ga", 0.1667, 0.1667, 0.4297], ["Ga", 0.3333, 0.5, 0.4297], ["Ga", 0.5, 0.8333, 0.4297], ["Ga", 0.5, 0.3333, 0.4297], ["Ga", 0.6667, 0.6667, 0.4297], ["Ga", 0.8333, 1.0, 0.4297], ["Ga", 0.6667, 0.1667, 0.4297], ["Ga", 0.8333, 0.5, 0.4297], ["Ga", 0.0, 0.8333, 0.4297], ["Ga", 1.0, 0.3333, 0.4297], ["N", 0.0, 0.5, 0.4161], ["N", 0.1667, 0.8333, 0.4161], ["N", 0.0, 0.0, 0.4161], ["N", 0.1667, 0.3333, 0.4161], ["N", 0.3333, 0.6667, 0.4161], ["N", 0.3333, 0.1667, 0.4161], ["N", 0.5, 0.5, 0.4161], ["N", 0.6667, 0.8333, 0.4161], ["N", 0.5, 0.0, 0.4161], ["N", 0.6667, 0.3333, 0.4161], ["N", 0.8333, 0.6667, 0.4161], ["N", 0.8333, 0.1667, 0.4161], ["Ga", 0.0, 0.5, 0.3746], ["Ga", 0.1667, 0.8333, 0.3746], ["Ga", 0.0, 0.0, 0.3746], ["Ga", 0.1667, 0.3333, 0.3746], ["Ga", 0.3333, 0.6667, 0.3746], ["Ga", 0.3333, 0.1667, 0.3746], ["Ga", 0.5, 0.5, 0.3746], ["Ga", 0.6667, 0.8333, 0.3746], ["Ga", 0.5, 0.0, 0.3746], ["Ga", 0.6667, 0.3333, 0.3746], ["Ga", 0.8333, 0.6667, 0.3746], ["Ga", 0.8333, 0.1667, 0.3746], ["N", 0.1667, 0.6667, 0.361], ["N", 0.3333, 1.0, 0.361], ["N", 0.1667, 0.1667, 0.361], ["N", 0.3333, 0.5, 0.361], ["N", 0.5, 0.8333, 0.361], ["N", 0.5, 0.3333, 0.361], ["N", 0.6667, 0.6667, 0.361], ["N", 0.8333, 1.0, 0.361], ["N", 0.6667, 0.1667, 0.361], ["N", 0.8333, 0.5, 0.361], ["N", 0.0, 0.8333, 0.361], ["N", 1.0, 0.3333, 0.361], ["H", 0.3333, 1.0, 0.3394], ["H", 0.1667, 0.1667, 0.3394], ["H", 0.3333, 0.5, 0.3394], ["H", 0.5, 0.8333, 0.3394], ["H", 0.6667, 0.6667, 0.3394], ["H", 0.6667, 0.1667, 0.3394], ["H", 0.8333, 0.5, 0.3394], ["H", 0.0, 0.8333, 0.3394], ["H", 1.0, 0.3333, 0.3394], ["Ga", 0.0006, 0.5001, 0.9963], ["Ga", 0.1707, 0.832, 0.0011], ["Ga", 0.0019, 0.9993, 0.9973], ["Ga", 0.1659, 0.3258, 0.9962], ["Ga", 0.3333, 0.6629, 0.0072], ["Ga", 0.3321, 0.1609, 0.9991], ["Ga", 0.5024, 0.5011, 0.9975], ["Ga", 0.6707, 0.8397, 0.9975], ["Ga", 0.504, 0.0031, 0.0036], ["Ga", 0.6638, 0.3307, 0.0071], ["Ga", 0.8322, 0.667, 0.007], ["Ga", 0.8404, 0.1721, 0.9985], ["N", 0.1655, 0.6634, 0.0139], ["N", 0.3346, 0.9988, 0.0148], ["N", 0.1667, 0.1608, 0.0132], ["N", 0.3334, 0.4957, 0.0134], ["N", 0.5019, 0.8324, 0.0138], ["N", 0.4973, 0.331, 0.0139], ["N", 0.6671, 0.6716, 0.013], ["N", 0.8363, 0.0025, 0.0124], ["N", 0.6735, 0.1694, 0.0151], ["N", 0.833, 0.4992, 0.0135], ["N", 0.0021, 0.8315, 0.0134], ["N", 0.0042, 0.3375, 0.0122], ["Ga", 0.165, 0.6659, 0.0557], ["Ga", 0.3331, 0.0008, 0.0557], ["Ga", 0.1664, 0.166, 0.0543], ["Ga", 0.3322, 0.4964, 0.0551], ["Ga", 0.5017, 0.8338, 0.0559], ["Ga", 0.4975, 0.3326, 0.0555], ["Ga", 0.6643, 0.6673, 0.0553], ["Ga", 0.8346, 0.0008, 0.0541], ["Ga", 0.6688, 0.1663, 0.0565], ["Ga", 0.8351, 0.4998, 0.0563], ["Ga", 0.002, 0.8359, 0.0556], ["Ga", 0.0014, 0.3338, 0.0537], ["N", 0.0, 0.5, 0.0686], ["N", 0.1667, 0.8333, 0.0686], ["N", 0.0, 0.0, 0.0686], ["N", 0.1667, 0.3333, 0.0686], ["N", 0.3333, 0.6667, 0.0686], ["N", 0.3333, 0.1667, 0.0686], ["N", 0.5, 0.5, 0.0686], ["N", 0.6667, 0.8333, 0.0686], ["N", 0.5, 0.0, 0.0686], ["N", 0.6667, 0.3333, 0.0686], ["N", 0.8333, 0.6667, 0.0686], ["N", 0.8333, 0.1667, 0.0686], ["Ga", 0.0, 0.5, 0.1101], ["Ga", 0.1667, 0.8333, 0.1101], ["Ga", 0.0, 0.0, 0.1101], ["Ga", 0.1667, 0.3333, 0.1101], ["Ga", 0.3333, 0.6667, 0.1101], ["Ga", 0.3333, 0.1667, 0.1101], ["Ga", 0.5, 0.5, 0.1101], ["Ga", 0.6667, 0.8333, 0.1101], ["Ga", 0.5, 0.0, 0.1101], ["Ga", 0.6667, 0.3333, 0.1101], ["Ga", 0.8333, 0.6667, 0.1101], ["Ga", 0.8333, 0.1667, 0.1101], ["N", 0.1667, 0.6667, 0.1237], ["N", 0.3333, 1.0, 0.1237], ["N", 0.1667, 0.1667, 0.1237], ["N", 0.3333, 0.5, 0.1237], ["N", 0.5, 0.8333, 0.1237], ["N", 0.5, 0.3333, 0.1237], ["N", 0.6667, 0.6667, 0.1237], ["N", 0.8333, 1.0, 0.1237], ["N", 0.6667, 0.1667, 0.1237], ["N", 0.8333, 0.5, 0.1237], ["N", 0.0, 0.8333, 0.1237], ["N", 1.0, 0.3333, 0.1237], ["Ga", 0.1667, 0.6667, 0.1652], ["Ga", 0.3333, 1.0, 0.1652], ["Ga", 0.1667, 0.1667, 0.1652], ["Ga", 0.3333, 0.5, 0.1652], ["Ga", 0.5, 0.8333, 0.1652], ["Ga", 0.5, 0.3333, 0.1652], ["Ga", 0.6667, 0.6667, 0.1652], ["Ga", 0.8333, 1.0, 0.1652], ["Ga", 0.6667, 0.1667, 0.1652], ["Ga", 0.8333, 0.5, 0.1652], ["Ga", 0.0, 0.8333, 0.1652], ["Ga", 1.0, 0.3333, 0.1652], ["N", 0.0, 0.5, 0.1788], ["N", 0.1667, 0.8333, 0.1788], ["N", 0.0, 0.0, 0.1788], ["N", 0.1667, 0.3333, 0.1788], ["N", 0.3333, 0.6667, 0.1788], ["N", 0.3333, 0.1667, 0.1788], ["N", 0.5, 0.5, 0.1788], ["N", 0.6667, 0.8333, 0.1788], ["N", 0.5, 0.0, 0.1788], ["N", 0.6667, 0.3333, 0.1788], ["N", 0.8333, 0.6667, 0.1788], ["N", 0.8333, 0.1667, 0.1788], ["Ga", 0.0, 0.5, 0.2202], ["Ga", 0.1667, 0.8333, 0.2202], ["Ga", 0.0, 0.0, 0.2202], ["Ga", 0.1667, 0.3333, 0.2202], ["Ga", 0.3333, 0.6667, 0.2202], ["Ga", 0.3333, 0.1667, 0.2202], ["Ga", 0.5, 0.5, 0.2202], ["Ga", 0.6667, 0.8333, 0.2202], ["Ga", 0.5, 0.0, 0.2202], ["Ga", 0.6667, 0.3333, 0.2202], ["Ga", 0.8333, 0.6667, 0.2202], ["Ga", 0.8333, 0.1667, 0.2202], ["N", 0.1667, 0.6667, 0.2338], ["N", 0.3333, 1.0, 0.2338], ["N", 0.1667, 0.1667, 0.2338], ["N", 0.3333, 0.5, 0.2338], ["N", 0.5, 0.8333, 0.2338], ["N", 0.5, 0.3333, 0.2338], ["N", 0.6667, 0.6667, 0.2338], ["N", 0.8333, 1.0, 0.2338], ["N", 0.6667, 0.1667, 0.2338], ["N", 0.8333, 0.5, 0.2338], ["N", 0.0, 0.8333, 0.2338], ["N", 1.0, 0.3333, 0.2338], ["H", 0.3333, 1.0, 0.2554], ["H", 0.1667, 0.1667, 0.2554], ["H", 0.3333, 0.5, 0.2554], ["H", 0.5, 0.8333, 0.2554], ["H", 0.6667, 0.6667, 0.2554], ["H", 0.6667, 0.1667, 0.2554], ["H", 0.8333, 0.5, 0.2554], ["H", 0.0, 0.8333, 0.2554], ["H", 1.0, 0.3333, 0.2554], ["O", 0.8871, 0.2422, 0.8001], ["O", 0.5273, 0.0353, 0.9655], ["O", 0.6421, 0.979, 0.6824], ["Hf", 0.3684, 0.9774, 0.7548], ["Hf", 0.3254, 0.3301, 0.8781], ["Hf", 0.4308, 0.6277, 0.8426], ["N", 0.1188, 0.5126, 0.6843], ["N", 0.3345, 0.7738, 0.7389], ["Hf", 0.5979, 0.2376, 0.717], ["O", 0.0064, 0.4977, 0.6339], ["N", 0.1149, 0.5001, 0.7385], ["N", 0.6628, 0.6102, 0.7743], ["Hf", 0.5254, 0.864, 0.7179], ["Hf", 0.3905, 0.3252, 0.7585], ["N", 0.3269, 0.1843, 0.8478], ["N", 0.6717, 0.3275, 0.7984], ["O", 0.3295, 0.1684, 0.6329], ["Hf", 0.2375, 0.2846, 0.816], ["O", 0.488, 0.2047, 0.6816], ["N", 0.1686, 0.2967, 0.9577], ["O", 0.4131, 0.8227, 0.9259], ["O", 0.2551, 0.4192, 0.8486], ["O", 0.1522, 0.8382, 0.6341], ["N", 0.4382, 0.7264, 0.8012], ["Hf", 0.3125, 0.827, 0.8179], ["O", 0.9557, 0.1934, 0.6869], ["O", 0.7305, 0.9928, 0.7907], ["Hf", 0.3104, 0.7803, 0.8881], ["Hf", 0.824, 0.0226, 0.6629], ["Hf", 0.7573, 0.4763, 0.766], ["O", 0.5073, 0.5074, 0.6364], ["O", 0.9733, 0.0009, 0.6347], ["O", 0.0241, 0.7032, 0.6861], ["Sr", 0.0129, 0.722, 0.9286], ["N", 0.2704, 0.944, 0.9008], ["O", 0.828, 0.1792, 0.9596], ["Hf", 0.0125, 0.78, 0.7851], ["Hf", 0.9531, 0.1028, 0.7859], ["Hf", 0.0469, 0.3473, 0.656], ["N", 0.4909, 0.6815, 0.6913], ["O", 0.6614, 0.8647, 0.9591], ["O", 0.95, 0.8773, 0.9014], ["Hf", 0.6992, 0.1674, 0.781], ["Sr", 0.1034, 0.0885, 0.7201], ["Hf", 0.9888, 0.8546, 0.6601], ["N", 0.3897, 0.5073, 0.7445], ["N", 0.57, 0.0594, 0.7382], ["N", 0.332, 0.8427, 0.681], ["O", 0.9931, 0.5281, 0.9592], ["O", 0.138, 0.1775, 0.8957], ["N", 0.1931, 0.3442, 0.6324], ["O", 0.4338, 0.2711, 0.9047], ["O", 0.8641, 0.1906, 0.6343], ["Hf", 0.3408, 0.3348, 0.6545], ["Sr", 0.8064, 0.4817, 0.6657], ["O", 0.3484, 0.1491, 0.9596], ["O", 0.1608, 0.6734, 0.7902], ["Hf", 0.9825, 0.0399, 0.922], ["N", 0.8349, 0.8632, 0.6823], ["N", 0.4432, 0.3566, 0.8001], ["O", 0.7976, 0.3194, 0.7507], ["O", 0.4035, 0.9381, 0.8544], ["Sr", 0.0891, 0.9731, 0.8589], ["Sr", 0.6671, 0.0177, 0.8638], ["O", 0.1821, 0.1986, 0.7734], ["Hf", 0.6384, 0.7853, 0.7869], ["Sr", 0.543, 0.6793, 0.9238], ["Hf", 0.9455, 0.3177, 0.7229], ["Hf", 0.663, 0.6848, 0.6631], ["O", 0.045, 0.1256, 0.8243], ["O", 0.1473, 0.8677, 0.8173], ["O", 0.3208, 0.6836, 0.6325], ["O", 0.3668, 0.1462, 0.7387], ["Hf", 0.2918, 0.5231, 0.7065], ["Hf", 0.164, 0.681, 0.6588], ["Sr", 0.0881, 0.4252, 0.9279], ["O", 0.5724, 0.0906, 0.9079], ["O", 0.2595, 0.6682, 0.8463], ["O", 0.9851, 0.9607, 0.9595], ["Hf", 0.2738, 0.59, 0.7708], ["N", 0.4506, 0.0266, 0.7948], ["N", 0.8217, 0.6819, 0.6379], ["O", 0.515, 0.4954, 0.8532], ["O", 0.1673, 0.0042, 0.6796], ["O", 0.9253, 0.902, 0.7816], ["O", 0.1961, 0.4289, 0.7969], ["O", 0.1506, 0.8685, 0.7493], ["O", 0.6587, 0.8466, 0.6348], ["Hf", 0.3526, 0.3303, 0.9417], ["O", 0.9432, 0.1637, 0.7452], ["O", 0.194, 0.8411, 0.9627], ["N", 0.5096, 0.4953, 0.9591], ["O", 0.9414, 0.6277, 0.75], ["O", 0.7884, 0.3139, 0.6981], ["Hf", 0.1192, 0.6885, 0.7255], ["O", 0.6673, 0.5617, 0.6926], ["Hf", 0.3472, 0.0309, 0.6617], ["Hf", 0.6717, 0.0311, 0.9387], ["Hf", 0.6414, 0.5335, 0.8168], ["O", 0.6333, 0.8029, 0.7426], ["O", 0.859, 0.6066, 0.807], ["Hf", 0.3545, 0.975, 0.9409], ["Sr", 0.0283, 0.469, 0.8241], ["O", 0.3395, 0.459, 0.9097], ["O", 0.1262, 0.6278, 0.8988], ["O", 0.4957, 0.7578, 0.8747], ["O", 0.5991, 0.2023, 0.8523], ["O", 0.8064, 0.0373, 0.9076], ["N", 0.2576, 0.3406, 0.6915], ["Hf", 0.4408, 0.1197, 0.8821], ["Hf", 0.5951, 0.6033, 0.7298], ["N", 0.5924, 0.402, 0.7378], ["Hf", 0.4831, 0.1977, 0.8193], ["Hf", 0.4831, 0.8498, 0.6536], ["N", 0.4804, 0.0056, 0.6336], ["O", 0.6528, 0.7191, 0.8265]]}, "structure_after_r2scan": {"lattice_angstrom": [[9.567, 5.524, 0.0], [-9.567, 5.524, 0.0], [0.0, 0.0, 47.168]], "sites_fractional": [["Ga", 0.0034, 0.4986, 0.5953], ["Ga", 0.1652, 0.8342, 0.5943], ["Ga", 0.9985, 0.001, 0.5957], ["Ga", 0.1706, 0.3343, 0.5929], ["Ga", 0.3326, 0.6669, 0.5936], ["Ga", 0.3289, 0.162, 0.5937], ["Ga", 0.5026, 0.5055, 0.5961], ["Ga", 0.6682, 0.8351, 0.5946], ["Ga", 0.4986, 0.0032, 0.5951], ["Ga", 0.6665, 0.3334, 0.5875], ["Ga", 0.8321, 0.6689, 0.5992], ["Ga", 0.8411, 0.1711, 0.5961], ["N", 0.1653, 0.6672, 0.581], ["N", 0.3315, 0.9992, 0.5802], ["N", 0.1647, 0.1635, 0.5803], ["N", 0.3389, 0.5043, 0.5804], ["N", 0.5014, 0.8356, 0.5812], ["N", 0.4984, 0.3345, 0.5817], ["N", 0.668, 0.668, 0.5818], ["N", 0.8329, 0.0021, 0.5814], ["N", 0.6716, 0.1683, 0.5813], ["N", 0.8356, 0.5022, 0.5824], ["N", 0.9973, 0.8328, 0.5819], ["N", 0.0027, 0.335, 0.5804], ["Ga", 0.1667, 0.667, 0.5398], ["Ga", 0.3327, 0.9993, 0.5395], ["Ga", 0.1654, 0.1653, 0.5396], ["Ga", 0.3345, 0.501, 0.5396], ["Ga", 0.5005, 0.8334, 0.5401], ["Ga", 0.4978, 0.3338, 0.5393], ["Ga", 0.6673, 0.667, 0.5405], ["Ga", 0.8336, 0.0003, 0.5402], ["Ga", 0.6677, 0.1647, 0.5394], ["Ga", 0.8362, 0.5033, 0.5399], ["Ga", 0.9993, 0.8334, 0.5407], ["Ga", 0.0001, 0.3334, 0.5397], ["N", 0.0, 0.5, 0.5262], ["N", 0.1667, 0.8333, 0.5262], ["N", 0.0, 0.0, 0.5262], ["N", 0.1667, 0.3333, 0.5262], ["N", 0.3333, 0.6667, 0.5262], ["N", 0.3333, 0.1667, 0.5262], ["N", 0.5, 0.5, 0.5262], ["N", 0.6667, 0.8333, 0.5262], ["N", 0.5, 0.0, 0.5262], ["N", 0.6667, 0.3333, 0.5262], ["N", 0.8333, 0.6667, 0.5262], ["N", 0.8333, 0.1667, 0.5262], ["Ga", 0.0, 0.5, 0.4847], ["Ga", 0.1667, 0.8333, 0.4847], ["Ga", 0.0, 0.0, 0.4847], ["Ga", 0.1667, 0.3333, 0.4847], ["Ga", 0.3333, 0.6667, 0.4847], ["Ga", 0.3333, 0.1667, 0.4847], ["Ga", 0.5, 0.5, 0.4847], ["Ga", 0.6667, 0.8333, 0.4847], ["Ga", 0.5, 0.0, 0.4847], ["Ga", 0.6667, 0.3333, 0.4847], ["Ga", 0.8333, 0.6667, 0.4847], ["Ga", 0.8333, 0.1667, 0.4847], ["N", 0.1667, 0.6667, 0.4711], ["N", 0.3333, 1.0, 0.4711], ["N", 0.1667, 0.1667, 0.4711], ["N", 0.3333, 0.5, 0.4711], ["N", 0.5, 0.8333, 0.4711], ["N", 0.5, 0.3333, 0.4711], ["N", 0.6667, 0.6667, 0.4711], ["N", 0.8333, 1.0, 0.4711], ["N", 0.6667, 0.1667, 0.4711], ["N", 0.8333, 0.5, 0.4711], ["N", 0.0, 0.8333, 0.4711], ["N", 1.0, 0.3333, 0.4711], ["Ga", 0.1667, 0.6667, 0.4297], ["Ga", 0.3333, 1.0, 0.4297], ["Ga", 0.1667, 0.1667, 0.4297], ["Ga", 0.3333, 0.5, 0.4297], ["Ga", 0.5, 0.8333, 0.4297], ["Ga", 0.5, 0.3333, 0.4297], ["Ga", 0.6667, 0.6667, 0.4297], ["Ga", 0.8333, 1.0, 0.4297], ["Ga", 0.6667, 0.1667, 0.4297], ["Ga", 0.8333, 0.5, 0.4297], ["Ga", 0.0, 0.8333, 0.4297], ["Ga", 1.0, 0.3333, 0.4297], ["N", 0.0, 0.5, 0.4161], ["N", 0.1667, 0.8333, 0.4161], ["N", 0.0, 0.0, 0.4161], ["N", 0.1667, 0.3333, 0.4161], ["N", 0.3333, 0.6667, 0.4161], ["N", 0.3333, 0.1667, 0.4161], ["N", 0.5, 0.5, 0.4161], ["N", 0.6667, 0.8333, 0.4161], ["N", 0.5, 0.0, 0.4161], ["N", 0.6667, 0.3333, 0.4161], ["N", 0.8333, 0.6667, 0.4161], ["N", 0.8333, 0.1667, 0.4161], ["Ga", 0.0, 0.5, 0.3746], ["Ga", 0.1667, 0.8333, 0.3746], ["Ga", 0.0, 0.0, 0.3746], ["Ga", 0.1667, 0.3333, 0.3746], ["Ga", 0.3333, 0.6667, 0.3746], ["Ga", 0.3333, 0.1667, 0.3746], ["Ga", 0.5, 0.5, 0.3746], ["Ga", 0.6667, 0.8333, 0.3746], ["Ga", 0.5, 0.0, 0.3746], ["Ga", 0.6667, 0.3333, 0.3746], ["Ga", 0.8333, 0.6667, 0.3746], ["Ga", 0.8333, 0.1667, 0.3746], ["N", 0.1667, 0.6667, 0.361], ["N", 0.3333, 1.0, 0.361], ["N", 0.1667, 0.1667, 0.361], ["N", 0.3333, 0.5, 0.361], ["N", 0.5, 0.8333, 0.361], ["N", 0.5, 0.3333, 0.361], ["N", 0.6667, 0.6667, 0.361], ["N", 0.8333, 1.0, 0.361], ["N", 0.6667, 0.1667, 0.361], ["N", 0.8333, 0.5, 0.361], ["N", 0.0, 0.8333, 0.361], ["N", 1.0, 0.3333, 0.361], ["H", 0.3333, 1.0, 0.3394], ["H", 0.1667, 0.1667, 0.3394], ["H", 0.3333, 0.5, 0.3394], ["H", 0.5, 0.8333, 0.3394], ["H", 0.6667, 0.6667, 0.3394], ["H", 0.6667, 0.1667, 0.3394], ["H", 0.8333, 0.5, 0.3394], ["H", 0.0, 0.8333, 0.3394], ["H", 1.0, 0.3333, 0.3394], ["Ga", 0.9974, 0.4987, 0.9976], ["Ga", 0.1708, 0.835, 0.9997], ["Ga", 0.9996, 0.0002, 0.9973], ["Ga", 0.1688, 0.3328, 0.9971], ["Ga", 0.3334, 0.6639, 0.0061], ["Ga", 0.3301, 0.1637, 0.0026], ["Ga", 0.5053, 0.5034, 0.9968], ["Ga", 0.6695, 0.8368, 0.9967], ["Ga", 0.4974, 0.0001, 0.0028], ["Ga", 0.6625, 0.3326, 0.0058], ["Ga", 0.8314, 0.6668, 0.0059], ["Ga", 0.8336, 0.1657, 0.9957], ["N", 0.1655, 0.665, 0.0134], ["N", 0.332, 0.9987, 0.0157], ["N", 0.1624, 0.163, 0.0138], ["N", 0.3377, 0.5001, 0.014], ["N", 0.5017, 0.833, 0.0137], ["N", 0.4979, 0.3337, 0.0148], ["N", 0.6675, 0.672, 0.0134], ["N", 0.8335, 0.0014, 0.0122], ["N", 0.6695, 0.1683, 0.0135], ["N", 0.8311, 0.4994, 0.0143], ["N", 0.0014, 0.8325, 0.013], ["N", 0.9984, 0.3325, 0.0118], ["Ga", 0.1653, 0.6664, 0.0551], ["Ga", 0.333, 0.0001, 0.0559], ["Ga", 0.1649, 0.1662, 0.0545], ["Ga", 0.3333, 0.4977, 0.055], ["Ga", 0.5018, 0.8338, 0.0553], ["Ga", 0.4985, 0.3337, 0.0557], ["Ga", 0.6647, 0.6676, 0.0549], ["Ga", 0.8338, 0.0008, 0.0534], ["Ga", 0.6687, 0.1663, 0.0552], ["Ga", 0.8344, 0.4999, 0.0561], ["Ga", 0.0018, 0.8358, 0.0549], ["Ga", 0.9997, 0.3323, 0.0532], ["N", 0.0, 0.5, 0.0686], ["N", 0.1667, 0.8333, 0.0686], ["N", 0.0, 0.0, 0.0686], ["N", 0.1667, 0.3333, 0.0686], ["N", 0.3333, 0.6667, 0.0686], ["N", 0.3333, 0.1667, 0.0686], ["N", 0.5, 0.5, 0.0686], ["N", 0.6667, 0.8333, 0.0686], ["N", 0.5, 0.0, 0.0686], ["N", 0.6667, 0.3333, 0.0686], ["N", 0.8333, 0.6667, 0.0686], ["N", 0.8333, 0.1667, 0.0686], ["Ga", 0.0, 0.5, 0.1101], ["Ga", 0.1667, 0.8333, 0.1101], ["Ga", 0.0, 0.0, 0.1101], ["Ga", 0.1667, 0.3333, 0.1101], ["Ga", 0.3333, 0.6667, 0.1101], ["Ga", 0.3333, 0.1667, 0.1101], ["Ga", 0.5, 0.5, 0.1101], ["Ga", 0.6667, 0.8333, 0.1101], ["Ga", 0.5, 0.0, 0.1101], ["Ga", 0.6667, 0.3333, 0.1101], ["Ga", 0.8333, 0.6667, 0.1101], ["Ga", 0.8333, 0.1667, 0.1101], ["N", 0.1667, 0.6667, 0.1237], ["N", 0.3333, 1.0, 0.1237], ["N", 0.1667, 0.1667, 0.1237], ["N", 0.3333, 0.5, 0.1237], ["N", 0.5, 0.8333, 0.1237], ["N", 0.5, 0.3333, 0.1237], ["N", 0.6667, 0.6667, 0.1237], ["N", 0.8333, 1.0, 0.1237], ["N", 0.6667, 0.1667, 0.1237], ["N", 0.8333, 0.5, 0.1237], ["N", 0.0, 0.8333, 0.1237], ["N", 1.0, 0.3333, 0.1237], ["Ga", 0.1667, 0.6667, 0.1652], ["Ga", 0.3333, 1.0, 0.1652], ["Ga", 0.1667, 0.1667, 0.1652], ["Ga", 0.3333, 0.5, 0.1652], ["Ga", 0.5, 0.8333, 0.1652], ["Ga", 0.5, 0.3333, 0.1652], ["Ga", 0.6667, 0.6667, 0.1652], ["Ga", 0.8333, 1.0, 0.1652], ["Ga", 0.6667, 0.1667, 0.1652], ["Ga", 0.8333, 0.5, 0.1652], ["Ga", 0.0, 0.8333, 0.1652], ["Ga", 1.0, 0.3333, 0.1652], ["N", 0.0, 0.5, 0.1788], ["N", 0.1667, 0.8333, 0.1788], ["N", 0.0, 0.0, 0.1788], ["N", 0.1667, 0.3333, 0.1788], ["N", 0.3333, 0.6667, 0.1788], ["N", 0.3333, 0.1667, 0.1788], ["N", 0.5, 0.5, 0.1788], ["N", 0.6667, 0.8333, 0.1788], ["N", 0.5, 0.0, 0.1788], ["N", 0.6667, 0.3333, 0.1788], ["N", 0.8333, 0.6667, 0.1788], ["N", 0.8333, 0.1667, 0.1788], ["Ga", 0.0, 0.5, 0.2202], ["Ga", 0.1667, 0.8333, 0.2202], ["Ga", 0.0, 0.0, 0.2202], ["Ga", 0.1667, 0.3333, 0.2202], ["Ga", 0.3333, 0.6667, 0.2202], ["Ga", 0.3333, 0.1667, 0.2202], ["Ga", 0.5, 0.5, 0.2202], ["Ga", 0.6667, 0.8333, 0.2202], ["Ga", 0.5, 0.0, 0.2202], ["Ga", 0.6667, 0.3333, 0.2202], ["Ga", 0.8333, 0.6667, 0.2202], ["Ga", 0.8333, 0.1667, 0.2202], ["N", 0.1667, 0.6667, 0.2338], ["N", 0.3333, 1.0, 0.2338], ["N", 0.1667, 0.1667, 0.2338], ["N", 0.3333, 0.5, 0.2338], ["N", 0.5, 0.8333, 0.2338], ["N", 0.5, 0.3333, 0.2338], ["N", 0.6667, 0.6667, 0.2338], ["N", 0.8333, 1.0, 0.2338], ["N", 0.6667, 0.1667, 0.2338], ["N", 0.8333, 0.5, 0.2338], ["N", 0.0, 0.8333, 0.2338], ["N", 1.0, 0.3333, 0.2338], ["H", 0.3333, 1.0, 0.2554], ["H", 0.1667, 0.1667, 0.2554], ["H", 0.3333, 0.5, 0.2554], ["H", 0.5, 0.8333, 0.2554], ["H", 0.6667, 0.6667, 0.2554], ["H", 0.6667, 0.1667, 0.2554], ["H", 0.8333, 0.5, 0.2554], ["H", 0.0, 0.8333, 0.2554], ["H", 1.0, 0.3333, 0.2554], ["O", 0.8945, 0.2137, 0.7969], ["O", 0.4943, 0.0055, 0.9647], ["O", 0.6438, 0.9578, 0.683], ["Hf", 0.3534, 0.9375, 0.7536], ["Hf", 0.2715, 0.2661, 0.8811], ["Hf", 0.3664, 0.5639, 0.8405], ["N", 0.1188, 0.5126, 0.6866], ["N", 0.3228, 0.7331, 0.7372], ["Hf", 0.5935, 0.2094, 0.717], ["O", 0.0171, 0.4926, 0.6345], ["N", 0.1022, 0.4567, 0.7403], ["N", 0.6426, 0.5737, 0.7755], ["Hf", 0.5232, 0.836, 0.7179], ["Hf", 0.3713, 0.283, 0.7573], ["N", 0.3115, 0.1476, 0.8499], ["N", 0.6671, 0.2737, 0.7983], ["O", 0.3269, 0.1608, 0.6328], ["Hf", 0.2385, 0.2523, 0.818], ["O", 0.4834, 0.1942, 0.6824], ["N", 0.1962, 0.3417, 0.9591], ["O", 0.4503, 0.8095, 0.9205], ["O", 0.1973, 0.3526, 0.8533], ["O", 0.1557, 0.8318, 0.6339], ["N", 0.424, 0.698, 0.8031], ["Hf", 0.2862, 0.7883, 0.8183], ["O", 0.9508, 0.1756, 0.6874], ["O", 0.7221, 0.9594, 0.797], ["Hf", 0.302, 0.7417, 0.89], ["Hf", 0.8274, 0.0096, 0.6627], ["Hf", 0.7412, 0.4324, 0.7674], ["O", 0.5096, 0.5026, 0.6361], ["O", 0.9743, 0.988, 0.6345], ["O", 0.0258, 0.6941, 0.6859], ["Sr", 0.0209, 0.7046, 0.9284], ["N", 0.2492, 0.8983, 0.9011], ["O", 0.8087, 0.1497, 0.9569], ["Hf", 0.9974, 0.7371, 0.7839], ["Hf", 0.9497, 0.0668, 0.7869], ["Hf", 0.0595, 0.3398, 0.6587], ["N", 0.4917, 0.6543, 0.6931], ["O", 0.6601, 0.8469, 0.9583], ["O", 0.8986, 0.8204, 0.9028], ["Hf", 0.6982, 0.1272, 0.7793], ["Sr", 0.0634, 0.0075, 0.7246], ["Hf", 0.9891, 0.8399, 0.66], ["N", 0.3767, 0.4715, 0.7444], ["N", 0.5594, 0.026, 0.7388], ["N", 0.3412, 0.8416, 0.68], ["O", 0.9715, 0.513, 0.9608], ["O", 0.0815, 0.1282, 0.8974], ["N", 0.197, 0.3407, 0.6313], ["O", 0.3643, 0.1861, 0.9098], ["O", 0.8745, 0.1845, 0.6348], ["Hf", 0.3403, 0.3293, 0.6537], ["Sr", 0.8127, 0.4679, 0.6674], ["O", 0.343, 0.1611, 0.9641], ["O", 0.1453, 0.6377, 0.789], ["Hf", 0.9252, 0.9867, 0.9209], ["N", 0.8393, 0.8514, 0.6829], ["N", 0.4302, 0.2997, 0.7976], ["O", 0.7854, 0.2841, 0.75], ["O", 0.3842, 0.8946, 0.8549], ["Sr", 0.0581, 0.9221, 0.8588], ["Sr", 0.637, 0.9455, 0.8552], ["O", 0.1651, 0.175, 0.7743], ["Hf", 0.6234, 0.7536, 0.7889], ["Sr", 0.5697, 0.6677, 0.9177], ["Hf", 0.9328, 0.2764, 0.7243], ["Hf", 0.6616, 0.6696, 0.6649], ["O", 0.0427, 0.0859, 0.8246], ["O", 0.1196, 0.824, 0.8179], ["O", 0.3277, 0.6814, 0.6327], ["O", 0.3435, 0.1032, 0.7387], ["Hf", 0.2873, 0.5049, 0.7074], ["Hf", 0.1704, 0.6768, 0.659], ["Sr", 0.029, 0.3724, 0.9313], ["O", 0.5372, 0.085, 0.9129], ["O", 0.2168, 0.6239, 0.8468], ["O", 0.983, 0.9692, 0.9594], ["Hf", 0.2663, 0.5571, 0.7709], ["N", 0.4227, 0.9784, 0.7945], ["N", 0.8208, 0.6653, 0.6384], ["O", 0.4602, 0.4446, 0.8441], ["O", 0.1641, 0.9924, 0.6802], ["O", 0.9218, 0.8683, 0.7779], ["O", 0.2224, 0.4223, 0.8029], ["O", 0.1336, 0.8259, 0.7486], ["O", 0.662, 0.8377, 0.6348], ["Hf", 0.3612, 0.3375, 0.943], ["O", 0.9131, 0.1119, 0.7454], ["O", 0.1947, 0.8549, 0.9618], ["N", 0.535, 0.4965, 0.9589], ["O", 0.9224, 0.5814, 0.7497], ["O", 0.7819, 0.2871, 0.6982], ["Hf", 0.102, 0.6414, 0.7252], ["O", 0.6737, 0.5492, 0.6938], ["Hf", 0.3439, 0.0244, 0.6622], ["Hf", 0.6279, 0.9907, 0.9356], ["Hf", 0.6281, 0.5093, 0.8163], ["O", 0.6233, 0.7735, 0.7448], ["O", 0.8407, 0.561, 0.8062], ["Hf", 0.3464, 0.0118, 0.9388], ["Sr", 0.0023, 0.4262, 0.823], ["O", 0.3693, 0.4321, 0.9057], ["O", 0.1289, 0.5885, 0.9047], ["O", 0.4646, 0.702, 0.871], ["O", 0.5805, 0.1521, 0.8523], ["O", 0.7556, 0.9882, 0.9039], ["N", 0.2319, 0.3289, 0.6872], ["Hf", 0.4125, 0.0736, 0.8791], ["Hf", 0.5855, 0.5719, 0.7311], ["N", 0.5799, 0.3675, 0.7381], ["Hf", 0.4763, 0.156, 0.8175], ["Hf", 0.4906, 0.8543, 0.6525], ["N", 0.4892, 0.0115, 0.6338], ["O", 0.6655, 0.6979, 0.8269]]}, "definitions": "The barrier for holes is the channel's valence edge less the insulator's, and that for electrons is the insulator's conduction edge less the channel's. By our own rule, the glass's valence edge passes over one filled level for every 20 anions, which in oxides usually puts it 0.2 to 0.7 eV under the highest, and with nitrogen can put it further. Its conduction edge passes over up to as many empty levels that are spread over fewer than ten atoms.", "run_times": ["r²SCAN and HSE06 on the channel's crystal (4 atoms): 11 s on 16 vCPUs (Intel Xeon).", "melt, quench and vibrations of the glass with PET-MAD, 6 runs (103 atoms): 1,780 to 2,377 s each on 4 vCPUs (AMD EPYC).", "r²SCAN relaxation of the glass in the DFT code, 6 runs (103 atoms): 278 to 974 s each on 16 vCPUs (AMD EPYC, Intel Xeon).", "levels of the glass in the DFT code, once with HSE06 and twice with dielectric-dependent PBE0, 6 runs (103 atoms): 514 to 1,529 s each on 16 vCPUs (AMD EPYC, Intel Xeon).", "melt and quench of the insulator on the channel with PET-MAD, 10 runs (284 atoms): 1,105 to 1,804 s each on 16 vCPUs (AMD EPYC, Intel Xeon).", "r²SCAN relaxation of the stack in the DFT code, 10 runs (374 atoms): 519 to 930 s each on 16 vCPUs (AMD EPYC, Intel Xeon)."]}